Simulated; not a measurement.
{"material": "amorphous In₇₀Zn₁₆Si₁₄ oxide", "family": "amorphous oxide semiconductors", "design": {"base": "In", "second": "Zn", "second_percent": 16, "third": "Si", "third_percent": 14, "fourth": null, "fourth_percent": 0}, "nominal_atomic_percent": {"In": 28.11, "O": 59.84, "Si": 5.62, "Zn": 6.43}, "method": "One cell of this glass, which learned potentials quenched from the melt and DFT then relaxed. One cell's values scatter about the glass's. Springs kept the hot anions from pairing. So fast a quench leaves more disorder than a real glass has, and the composition may really crystallise or unmix. VASP then calculated the cells in r²SCAN+rVV10 at one k-point, without spin. A cell counts as relaxed if no force is over 0.15 eV/Å. A learned potential proposes how the ions follow a strain or a field, and directions in which it slides are pinned. That can leave one cell's modulus a fifth too high. The moduli are Voigt's averages, an upper bound. Neighbours are counted within 1.32 times the cation's usual distance to its three nearest anions, and their means are over the cations. The mean bond length averages each kind of bond's median. The formation energy is from the elements' crystals and molecules, whose runs had their own cutoff and k-meshes, with no correction. The electrons' responses are plain r²SCAN's. ε∞ is from our DFT code, by perturbation theory on a 3×3×3 mesh, with the cells as VASP had relaxed them. The ions' part of κ is VASP's, with Born charges from a finite field at one k-point. The spectrum is VASP's, of independent electrons on a 3×3×3 mesh, with the empty bands raised by HSE06's shift. Tauc's line is fitted where α is 30,000 to 200,000 per cm, and no gap is given where it ends well below the cells' lowest transitions. The index is at 633 nm, from our DFT code's ε∞, with that spectrum's dispersion.", "check_against_measurements": {"summary": "Against measurements on dense films and bulk glasses of oxides and oxynitrides, this method's mean error, and its root-mean-square error in a change, were: density 1% low and 5% (45 cases); Young's modulus 18% low and 21% (29 cases); index 1% high and 3% (34 cases); dielectric constant κ 3% low and 37% (76 cases); Tauc gap 13% low and 23% (31 cases, and 1 with no value). Over amorphous materials of all sorts, they were 1% high and 2% for 50 bond lengths, and 1% high and 13% for 53 coordination numbers. No formation energy or thermal conductivity was compared. Those cases had ε∞ from VASP's finite field at one k-point, so the index and κ with our DFT code's ε∞ haven't been compared with measurements.", "properties": {"density": {"bar": "met", "least_change_taken_as_resolved": "12%"}, "Young's modulus": {"bar": "missed, with an error in a change of 21% (23% among films), against a bar of 11% and 64% for predicting no change", "least_change_taken_as_resolved": "26%"}, "refractive index": {"bar": "missed, with an error in a change of 4.1% among films, against a bar of 3.5% and 19% for predicting no change", "least_change_taken_as_resolved": "7%"}, "dielectric constant κ": {"bar": "missed, with an error in a change of 37% (45% among films), against a bar of 15% and 90% for predicting no change", "least_change_taken_as_resolved": "57%"}, "mean bond length": {"bar": "missed, with an error in a change of 2.7% among films, against a bar of 2% and 22% for predicting no change", "least_change_taken_as_resolved": "4%"}, "mean coordination number": {"bar": "missed, with an error in a change of 13% (15% among films), against a bar of 10% and 69% for predicting no change", "least_change_taken_as_resolved": "17%"}}}, "atoms_in_the_cell": {"In": 28, "O": 60, "Si": 6, "Zn": 6}, "density_g_per_cm3": 5.941, "youngs_modulus_gpa": 84.711, "mean_coordination": 5.05, "mean_bond_length_angstrom": 2.07, "formation_energy_ev_per_atom": -1.945, "static_dielectric_constant": 13.399, "refractive_index": 2.052, "bulk_modulus_gpa": 91.413, "shear_modulus_gpa": 31.478, "electronic_dielectric_constant": 3.99, "hse06_gap_between_levels_at_gamma_ev": 2.347, "failures": [], "structure_from_the_learned_potential": {"cubic_cell_side_angstrom": 11.009, "positions_angstrom": {"In": [[7.267, 5.103, 6.781], [9.049, 0.085, 10.644], [5.104, 1.311, 4.769], [10.2, 4.523, 3.134], [4.205, 8.692, 3.94], [10.857, 9.453, 4.768], [3.69, 6.502, 1.096], [3.955, 0.211, 1.063], [8.242, 7.844, 9.415], [7.563, 7.972, 4.814], [8.839, 4.387, 9.583], [6.72, 1.771, 8.01], [2.129, 3.503, 1.921], [3.373, 8.664, 9.569], [1.599, 4.935, 9.262], [2.524, 9.963, 6.533], [0.553, 6.438, 0.613], [6.77, 10.391, 2.251], [1.099, 9.696, 1.285], [1.725, 3.858, 5.307], [10.272, 0.902, 2.681], [1.561, 7.025, 3.905], [10.36, 6.187, 6.689], [5.497, 5.386, 9.44], [3.418, 6.185, 6.911], [9.632, 2.611, 6.288], [4.657, 5.323, 3.952], [9.225, 8.215, 1.705]], "O": [[8.191, 3.687, 2.867], [5.725, 3.101, 3.969], [1.941, 7.623, 1.917], [6.717, 5.435, 4.384], [3.784, 4.416, 5.639], [5.721, 8.709, 5.417], [10.802, 8.355, 0.265], [5.592, 3.957, 10.911], [7.13, 0.431, 9.538], [7.778, 3.441, 5.559], [1.346, 5.491, 7.067], [4.563, 7.081, 10.351], [3.424, 6.84, 4.894], [10.043, 6.299, 2.097], [8.331, 6.768, 6.233], [4.233, 4.349, 2.087], [6.851, 3.778, 8.404], [10.799, 7.319, 4.915], [5.89, 1.97, 1.543], [5.727, 10.175, 0.344], [8.266, 9.142, 0.049], [2.512, 2.397, 3.753], [0.034, 2.905, 2.02], [10.898, 0.5, 0.634], [8.927, 2.564, 10.694], [10.491, 9.649, 2.723], [10.662, 1.347, 7.619], [10.245, 10.171, 9.098], [8.094, 0.922, 6.716], [0.334, 9.727, 6.741], [9.384, 4.396, 7.542], [2.11, 9.062, 4.592], [1.74, 7.243, 9.629], [3.504, 2.268, 0.792], [7.53, 5.981, 9.867], [2.237, 0.166, 2.419], [4.584, 10.441, 9.039], [5.595, 6.301, 7.426], [3.623, 4.686, 8.515], [10.681, 5.129, 10.243], [6.833, 0.26, 4.368], [2.741, 9.857, 0.098], [1.746, 10.92, 8.319], [0.649, 0.537, 4.405], [9.247, 1.3, 4.505], [1.311, 2.927, 9.89], [1.462, 4.971, 3.412], [2.174, 2.469, 6.742], [8.782, 9.759, 5.244], [10.62, 4.038, 5.121], [3.28, 0.31, 5.049], [7.556, 8.528, 2.849], [4.8, 7.094, 2.695], [2.192, 5.116, 0.484], [6.577, 8.921, 8.834], [3.509, 8.343, 7.451], [8.36, 0.595, 1.669], [5.094, 1.749, 6.816], [4.798, 10.469, 2.91], [9.907, 7.369, 8.368]], "Si": [[4.885, 3.157, 1.073], [6.015, 10.217, 9.732], [7.148, 3.849, 4.12], [2.159, 0.804, 3.913], [8.203, 0.276, 5.227], [0.116, 10.839, 7.918]], "Zn": [[0.189, 8.344, 9.32], [7.729, 2.478, 1.265], [3.91, 3.188, 7.217], [5.556, 8.305, 7.276], [10.903, 2.477, 0.027], [1.615, 1.898, 8.41]]}}, "structure_relaxed_by_dft": {"cubic_cell_side_angstrom": 10.98, "positions_angstrom": {"In": [[7.244, 5.101, 6.792], [9.023, 0.1, 10.62], [5.062, 1.35, 4.728], [10.185, 4.519, 3.136], [4.189, 8.684, 3.927], [10.803, 9.413, 4.748], [3.674, 6.5, 1.087], [3.94, 0.218, 1.053], [8.256, 7.852, 9.362], [7.528, 7.908, 4.783], [8.812, 4.368, 9.564], [6.688, 1.752, 7.997], [2.126, 3.486, 1.91], [3.377, 8.648, 9.538], [1.602, 4.909, 9.246], [2.506, 9.921, 6.51], [0.545, 6.42, 0.613], [6.744, 10.379, 2.252], [1.081, 9.668, 1.275], [1.737, 3.847, 5.306], [10.245, 0.907, 2.674], [1.557, 7.005, 3.895], [10.336, 6.15, 6.666], [5.498, 5.372, 9.432], [3.417, 6.172, 6.906], [9.606, 2.598, 6.276], [4.648, 5.323, 3.942], [9.169, 8.188, 1.681]], "O": [[8.185, 3.691, 2.851], [5.711, 3.146, 3.952], [1.93, 7.609, 1.91], [6.724, 5.473, 4.35], [3.79, 4.409, 5.635], [5.706, 8.684, 5.391], [10.757, 8.325, 0.251], [5.646, 3.956, 10.922], [7.118, 0.432, 9.527], [7.765, 3.464, 5.546], [1.355, 5.466, 7.053], [4.575, 7.076, 10.325], [3.409, 6.835, 4.891], [10.0, 6.283, 2.093], [8.308, 6.764, 6.249], [4.216, 4.339, 2.083], [6.812, 3.762, 8.392], [10.752, 7.27, 4.892], [5.863, 1.941, 1.567], [5.701, 10.14, 0.347], [8.221, 9.133, 0.039], [2.538, 2.381, 3.744], [0.033, 2.897, 2.019], [10.877, 0.498, 0.625], [8.899, 2.54, 10.653], [10.439, 9.62, 2.706], [10.637, 1.335, 7.603], [10.183, 10.12, 9.068], [8.069, 0.918, 6.707], [0.315, 9.682, 6.716], [9.366, 4.371, 7.534], [2.075, 9.045, 4.564], [1.761, 7.201, 9.611], [3.5, 2.275, 0.762], [7.531, 5.984, 9.788], [2.217, 0.17, 2.399], [4.577, 10.437, 9.007], [5.572, 6.292, 7.413], [3.628, 4.666, 8.521], [10.655, 5.073, 10.245], [6.792, 0.281, 4.353], [2.737, 9.815, 0.101], [1.725, 10.852, 8.309], [0.638, 0.54, 4.4], [9.211, 1.302, 4.492], [1.329, 2.909, 9.86], [1.468, 4.95, 3.406], [2.181, 2.447, 6.726], [8.733, 9.721, 5.224], [10.602, 4.032, 5.12], [3.272, 0.289, 5.037], [7.512, 8.506, 2.835], [4.785, 7.086, 2.682], [2.188, 5.099, 0.485], [6.569, 8.906, 8.799], [3.497, 8.321, 7.433], [8.338, 0.599, 1.67], [5.084, 1.743, 6.78], [4.766, 10.45, 2.899], [9.922, 7.326, 8.345]], "Si": [[4.883, 3.152, 1.082], [6.005, 10.189, 9.711], [7.145, 3.879, 4.103], [2.152, 0.79, 3.904], [8.163, 0.272, 5.212], [0.093, 10.788, 7.897]], "Zn": [[0.226, 8.319, 9.287], [7.706, 2.478, 1.266], [3.918, 3.179, 7.223], [5.55, 8.301, 7.251], [10.881, 2.481, 0.017], [1.632, 1.857, 8.394]]}}, "run_times": ["r²SCAN response to a field in our DFT code, 4 runs (99 to 100 atoms): 26 to 32 s each on one H100."]}